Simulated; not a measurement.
{"formula": "Pr9Ga4", "space_group": "I4/m", "property": "electric field gradients and quadrupole couplings", "method": {"name": "r²SCAN", "program": "our DFT code", "known_error": "In our tests on 74 crystals, 83 quadrupole couplings of various elements lay typically 10% from the measured ones, and within 25% four times in five, though small ones can be far off."}, "notes": ["The gradients are for atoms at rest. Vzz is the tensor's principal value of largest size. A coupling is the size of eQVzz/h, for the isotope's tabulated quadrupole moment Q (Stone, IAEA, INDC(NDS)-0833, 2021). A site's number counts its element's sites in the structure's order.", "In our tests on five metals of lanthanides with 4f in the core, each relaxed in both codes, our DFT code's and VASP's gradients at atoms other than the lanthanide and Pt differed by up to a quarter, and small ones and their asymmetries by more.", "Any hyperfine field from the 4f moments of Pr is left out.", "The remaining notes are on the crystal's structure and ground state.", "Pr is calculated as trivalent, with its 4f electrons held in the core, so their moment and levels are left out. Its PAW file is pslibrary's, regenerated with an added f projector that was set by agreement with VASP."], "structure": {"cell": {"a": 12.21, "c": 5.225}, "sites": [["Pr", "2a", 0, 0, 0], ["Pr", "8h", 0.0928, 0.3698, 0], ["Pr", "8h", 0.3149, 0.6141, 0], ["Ga", "8h", 0.1137, 0.7695, 0]], "relaxed_in": "r²SCAN", "starting_structure": "a calculated one from the Materials Project"}, "values": {"sites": {"Pr1": {"Vzz_1e21_V_per_m2": null}, "Pr2": {"Vzz_1e21_V_per_m2": null}, "Pr3": {"Vzz_1e21_V_per_m2": null}, "Ga": {"Vzz_1e21_V_per_m2": 2.14, "asymmetry": 0.15, "Vzz_axis": "at right angles to c", "isotope": "69Ga", "quadrupole_coupling_size_MHz": 8.85, "highest_NQR_line_MHz": 4.44}}}, "ground_state": {"method": "r²SCAN", "program": "our DFT code", "energy_above_hull_meV_per_atom": 4, "magnetic_order_without_4f_moments": "none"}, "notes_on_the_results": {"notes": ["In 10²¹ V/m², Vzz comes out as +13.8 (asymmetry 0.00) at Pr1, −7.13 (asymmetry 0.48) at Pr2 and +5.19 (asymmetry 0.43) at Pr3. That isn't given as a value, since the 4f electrons are frozen as a round shell, which leaves out their own gradient.", "By Löwdin's projections, Ga's p orbital along the axis of Vzz holds 0.78 electrons, and the two across it 0.83 each on average. These counts move charge from anions to cations, so they compare only between sites with like neighbours, and to about 0.03 electron. In our tests an imbalance of under 0.2 electron followed the gradient poorly."]}, "run_times": {"this_property": ["Our DFT code, r²SCAN single point with electric field gradients, 2 runs (13 atoms): 16 s (320 k-points) and 24 s (648 k-points) on 16 vCPUs (AMD EPYC).", "Our DFT code, r²SCAN single point (13 atoms, 320 k-points): 18 s on 16 vCPUs (AMD EPYC).", "Together these used 15 vCPU-minutes."]}}